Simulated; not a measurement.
{"formula": "Sr2Pd3GaSn4", "space_group": "P-4m2", "property": "plasma frequency and Fermi velocity", "method": {"name": "r²SCAN", "program": "The DFT code and BoltzTraP2 26.3.1", "known_error": "In our tests on 28 metals, its plasma frequencies missed the measured ones by 13% in the median and were mostly too high, most of all in the magnets Fe and FeSn, at 1.7 and 2.6 times the measured."}, "notes": ["BoltzTraP2 interpolated the bands from 550 irreducible k-points. The sums over the Fermi surface are at 300 K, without spin–orbit coupling. The plasma frequency is Drude's, unscreened. All electrons are taken to have one mean free path λ, which isn't calculated. Correlations that make electrons heavier are left out."], "values": {"plasma_frequency_eV": 4.77, "rms_fermi_velocity_1e5_m_per_s": 7.16, "resistivity_times_mean_free_path_1e-16_ohm_m2": 15.9, "lowest_plasma_frequency_eV": 3.28, "highest_plasma_frequency_eV": 5.36, "resistivity_times_mean_free_path_along_best_axis_1e-16_ohm_m2": 12.8, "resistivity_times_mean_free_path_along_worst_axis_1e-16_ohm_m2": 31.3}, "structure": {"cell": {"a": 4.571, "c": 11.26}, "sites": [["Sr", "2g", 0, 0.5, 0.2487], ["Pd", "1a", 0, 0, 0], ["Pd", "2g", 0, 0.5, 0.6288], ["Ga", "1b", 0.5, 0.5, 0], ["Sn", "1c", 0.5, 0.5, 0.5], ["Sn", "1d", 0, 0, 0.5], ["Sn", "2g", 0, 0.5, 0.8646]], "relaxed_in": "r²SCAN", "starting_structure": "a calculated one from the Alexandria database"}, "ground_state": {"method": "r²SCAN", "program": "dft", "energy_above_hull_meV_per_atom": 35, "magnetic_order": "none"}, "notes_on_the_results": {"notes": ["The plasma frequency is 5.36 eV in the ab plane and 3.28 along c, with a root mean square of 4.77. On their own k-mesh, these sums have 0.40 states per eV and atom at the Fermi level.", "The resistivity times λ is 12.8 × 10⁻¹⁶ Ω m² in the ab plane and 31.3 along c, with a harmonic mean of 15.9."]}, "run_times": {"this_property": ["r²SCAN single point with band energies (10 atoms, 196 k-points, bands at 40 k-points): 45 s on 4 vCPUs (AMD EPYC).", "r²SCAN single point with band energies, 6 runs (10 atoms, 196 k-points): from 13 s (bands at 93 k-points) to 47 s (bands at 320 k-points) on 16 vCPUs (AMD EPYC), summing to 3.1 min.", "BoltzTraP2, band interpolation and Boltzmann transport, 4 runs (10 atoms, 6 bands): from 4 s (40 irreducible k-points) to 6 s (550 irreducible k-points) on 4 vCPUs (AMD EPYC), summing to 20 s.", "Together these used 53 vCPU-minutes."]}}